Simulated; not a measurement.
{"formula": "C14H12Cl2Te2", "space_group": "C2/c", "property": "refractive index and optical absorption", "method": {"name": "r²SCAN+rVV10 by independent particles, moved to HSE06's gap, without excitons, local fields, phonons or spin–orbit coupling", "program": "dft", "known_error": "In our tests on three crystals of molecules or rare-gas atoms the refractive index was 6 to 9% too high, partly because their relaxed cells are denser than the measured ones."}, "notes": ["Local fields, which are strong in a molecule or a molecular ion, would lower the index most along its bonds, and can halve the birefringence. If p, d or f levels of Te form a band edge, spin–orbit coupling mixes them, which can brighten a weak or forbidden transition, though not one that parity forbids, and can shrink the spread between polarisations.", "The onsets rest on HSE06's gap, which is too narrow in such crystals, and leave out excitons, which lower a real edge and so take back much of that error, or reverse it. In our two tests, that gap lay 0.3 and 0.4 eV above the measured edge of absorption.", "Coordinates of k are in the reciprocal axes of the conventional cell.", "The remaining notes are on the crystal's structure and ground state.", "In a crystal of molecules, the gap in r²SCAN+rVV10 was typically 35 to 45% narrower than by G₀W₀ in our tests."], "values": {"refractive_index_at_long_wavelengths": 1.97, "electronic_permittivity": 3.9, "refractive_index_at_589_nm": 2.06, "refractive_index_at_589_nm_by_polarisation": {"perpendicular to the ab plane": 1.92, "along b": 2.11, "along a": 2.14}, "birefringence_at_long_wavelengths": 0.187, "birefringence_at_589_nm": 0.223, "abbe_number": 14, "onset_of_direct_absorption_at_1_per_μm_eV": 3.23, "onset_above_band_gap_eV": 0.32, "onset_of_direct_absorption_at_10_per_μm_eV": 4.03, "direct_absorption_at_589_nm_per_μm": 0, "efficiency_of_an_ideal_solar_cell_0.5_μm_thick_by_direct_absorption_percent": 3.1}, "structure": {"cell": {"a": 23.887, "b": 8.037, "c": 7.662, "beta": 97.86}, "sites": [["C", "8f", 0.0672, 0.0376, 0.1937], ["C", "8f", 0.0884, 0.119, 0.7443], ["C", "8f", 0.0973, 0.1804, 0.2493], ["C", "8f", 0.1403, 0.1335, 0.8535], ["C", "8f", 0.1493, 0.1671, 0.3544], ["C", "8f", 0.1645, 0.2961, 0.9186], ["C", "8f", 0.1703, 0.0112, 0.4064], ["H", "8f", 0.0271, 0.0501, 0.1095], ["H", "8f", 0.0801, 0.3015, 0.2084], ["H", "8f", 0.1324, 0.3872, 0.9397], ["H", "8f", 0.1734, 0.2776, 0.3966], ["H", "8f", 0.1946, 0.2816, 0.0377], ["H", "8f", 0.2102, -0.0005, 0.9925], ["Te", "8f", 0.0404, 0.3294, 0.6403], ["Cl", "8f", 0.2047, 0.3926, 0.7583]], "relaxed_in": "r²SCAN+rVV10", "starting_structure": "a measured one from the Crystallography Open Database"}, "ground_state": {"method": "r²SCAN+rVV10", "program": "dft", "energy_above_hull_meV_per_atom": 191, "magnetic_order": "none"}, "notes_on_the_results": {"notes": ["Every transition is moved up by 0.67 eV, which makes the least direct gap 2.95 eV, as in HSE06. The band gap in HSE06 is 2.91 eV, and without phonons nothing is absorbed between the two.", "The transition across r²SCAN+rVV10's least direct gap, at the zone-boundary point k = (1, 0, 0), is forbidden or nearly so: its Kane energy 2|p|²/m is under 0.01 eV. The first transition at that point whose mean Kane energy is 1 eV or more lies 1.55 eV higher.", "Some polarisation reaches 1 per μm at 2.97 eV, and at 4.07 eV all of them do, a spread of 1.11 eV. The first polarisation lies at 12° from c and the last along b, 90° apart. In between, the strongest absorption falls back to 0.67 per μm, at 3.16 eV.", "Up to 10 eV, the mean ε₂, smoothed by 0.1 eV, has peaks of 0.54 at 3.6 eV, 4.3 at 4.4 eV, 5.3 at 5.7 eV and 3.0 at 7.4 eV.", "Sunlight (AM1.5G) offers 2.4 mA/cm² above the band gap of 2.91 eV, of which a film 500 nm thick on a mirror, with no reflection at its front, absorbs 1.3. With only the radiative loss of a perfect absorber with that gap, a film's efficiency would be 3.1%.", "The remaining notes are on the crystal's structure and ground state.", "Its volume ends 6% smaller than in the measured structure from which it began. The calculation leaves out thermal and zero-point expansion."]}, "run_times": {"this_property": ["HSE06 single point with band energies (60 atoms, 15 k-points, bands at 5 k-points): 43 s on 32 vCPUs (Intel Xeon).", "r²SCAN+rVV10 single point with independent-particle optics (60 atoms, 24 k-points, 12-point k-mesh for the optics, 277 bands, k·p interpolation between the k-points): 57 s on 16 vCPUs (Intel Xeon).", "r²SCAN+rVV10 single point with independent-particle optics (60 atoms, 24 k-points, 1 k-point for the optics, 82 empty bands): 51 s on 16 vCPUs (Intel Xeon).", "Together these used 52 vCPU-minutes."]}}